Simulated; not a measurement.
{"formula": "ZrIn3", "space_group": "I4/mmm", "property": "dilute substitutional solute", "of": {"solute": "Ga"}, "method": {"name": "r²SCAN supercell, relaxed in a fixed cell and corrected for its strain", "program": "our DFT code", "known_error": "In pure non-magnetic metals, plain r²SCAN missed 22 measured heats of solution by 0.13 eV on average and up to 0.5, 32 changes of volume by 0.6 Å³ and up to 3.8, with transition metals' the worst, and 18 bindings with a vacancy by 0.07 eV and up to 0.2, and all three heats at saturation were 0.3 to 0.7 eV too high; no compound was checked."}, "notes": ["One atom of Ga took the place of one of In or Zr in a supercell of 48 atoms that repeats every 10.3 Å, and the atoms were relaxed in the fixed cell. Each of three unlike sites was calculated.", "An element's sites are numbered in the order in which the structure lists them."], "caution": "The crystal's structure or ground state is in some doubt; see the notes after the results.", "values": {"replaces": "In", "site": ["In", "2b", 0, 0, 0.5], "heat_of_solution_from_its_element_eV": -0.37, "chemical_potential_of_the_replaced_atom_for_that_heat_from_its_element_eV": -0.13, "heat_of_solution_at_saturation_eV": 0.09, "change_of_volume_Å3_per_solute_atom": -7.0}, "structure": {"cell": {"a": 4.255, "c": 9.888}, "sites": [["Zr", "2a", 0, 0, 0], ["In", "2b", 0, 0, 0.5], ["In", "4d", 0, 0.5, 0.25]], "relaxed_in": "r²SCAN", "starting_structure": "a calculated one from the Materials Project"}, "ground_state": {"method": "r²SCAN", "program": "our DFT code", "energy_above_hull_meV_per_atom": 0, "magnetic_order": "none"}, "repeats": [{"of": "a solute", "report": ["Ga as a solute, by VASP in r²SCAN, with the atoms where our DFT code left them, and our DFT code's values in brackets: its heat of solution is −0.38 eV (−0.37), its heat at saturation is 0.08 eV (0.09) and it changes the volume by −7.5 Å³ (−7.0).", "Only the sites that gave those values were repeated. The repeat keeps the first calculation's atoms and supercell, so it doesn't show whether a lower form was missed, or test the supercell's size. It takes the first calculation's corrections for finer k-points and for the cell's swelling, its bulk modulus, and its chemical potentials as counted from the elements."], "run_times": {"this_calculation": ["Our DFT code, r²SCAN single point (4 atoms, 216 k-points): 10 s on 4 vCPUs (AMD EPYC)."]}}], "notes_on_the_results": {"notes": ["Its heat of solution on In1 is −0.37 eV, counted from α-Ga (space group Cmce), so dissolving it gives off heat. That is for the growth of the host that favours the solute most, with a chemical potential, counted from the element at 0 K, of −0.13 eV for In, in equilibrium with solid Zr₂In₅ (structure by analogy). The heat would be −0.03 eV on In2 and 1.21 eV on Zr, in the growth that favours each. So those differences needn't be site preferences. The Ga prefers the site of In1 to that of Zr by 1.80 eV where the host is grown poorest in In, and the site of In1 to that of Zr by 1.52 eV where it is poorest in Zr. At saturation the heat on In1 is 0.09 eV, with chemical potentials, counted from the elements at 0 K, of −0.39 eV for Ga and −0.07 eV for In, in equilibrium with solid ZrIn₆ from our own calculations and solid ZrGa₂ from our own calculations. That heat depends on how stable solid ZrIn₆ and solid ZrGa₂ really are, for which only a predicted structure was used. The higher the heat at saturation, the less dissolves.", "With the Ga on In1, relaxing moves the nearest atoms: 4 Zr by 0.11 Å inwards; 8 In by 0.01 Å inwards. The Ga stays on the site, and as nearest neighbours has 4 Zr at 2.90 Å and 8 In at 3.25 Å. By the cell's stress and the host's bulk modulus, each atom of Ga would shrink the crystal by 7.0 Å³, or 31% of a mean atom's volume. This state has no moments, and no run started with one on the solute.", "On In2 the Ga would change the volume by −6.3 Å³, and has 8 In at 2.93 to 3.26 Å and 4 Zr at 3.23 Å. On Zr it would change the volume by +7.8 Å³, and has 12 In at 2.99 to 3.32 Å.", "No site between the atoms was calculated. Each cell was relaxed again after the Ga had been pushed 0.3 Å off its place, so that no symmetry could hold it. That gained no more than 0.02 eV. A lower form may still have been missed. Zero-point motion and the entropy of vibrations are left out.", "The remaining notes are on the crystal's structure and ground state.", "Only estimates put some other structures of this formula higher, so one may still be lower. They rest partly on a stored DFT result in ABINIT's r²SCAN, shifted by a fit to the scale of our DFT code's r²SCAN, and partly on a structure that a learned potential relaxed, and DFT didn't."]}, "run_times": {"this_property": ["Our DFT code, r²SCAN single point, 9 runs: from 19 s (4 atoms, 1,800 k-points) to 3.4 min (48 atoms, 150 k-points) on 16 vCPUs (AMD EPYC), summing to 12 min.", "Our DFT code, r²SCAN relaxation in a fixed cell, 9 runs (48 atoms, 18 k-points): from 28 s (4 steps) to 61 s (6 steps) on 16 vCPUs (AMD EPYC), summing to 6.6 min.", "Its runs, timed or not, include those on the perfect crystal, but not any shared ones behind its elements' energies and its competing phases."]}}